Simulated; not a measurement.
{"material": "amorphous SiO₂/largely crystalline HfO₂ with an oxide layer of 75% Ba and 25% V", "family": "dipole layers between amorphous silica and largely crystalline hafnia", "design": {"dopant": "V", "codopant": "Ba", "share": 75}, "added_cations_1e14_per_cm2": {"Ba": 5.44, "V": 1.81}, "method": "Learned potentials made this structure. NEP89 quenched the two films, and PET-MAD relaxed them, and then, with every mass set to 25 u, melted the middle of the stack at 5000 K, held it at 3200 K for 4.5 ps, cooled it to 1400 K in 9 ps and then to 100 K, and relaxed it. r²SCAN at 500 eV (PAW, Γ point, dipole correction) then relaxed it for up to 12 steps, towards 0.12 eV/Å. Atoms tagged 0 stayed where the potentials put them, and those tagged 2 moved as one body. The undoped stacks' and crystalline oxides' values were calculated beforehand in the DFT code, with the same PAW files. A threshold shift is the vacuum step of a blank, which is the same stack with a layer of HfO₂, less this stack's.", "check_against_measurements": "This method missed its check: for six elements, differences between mean shifts were 0.32 V off, where 0.25 was allowed and predicting no change gives 0.44. That supports a large change's direction, and not its size. The other quantities are unchecked. No measured shift was compared for Ba. No measured shift was compared for V.", "limits": "There is no silicon channel, gate metal or fixed charge, and the layer was put at the interface by hand. The potentials have no explicit long-range electrostatics. PET-MAD's energies favour large dipoles more than r²SCAN's do, so it probably exaggerates differences between layers. The slab's free faces can set its gap. The melt's height is fixed by an assumed volume for each oxide, which the added thickness mostly repeats.", "note": "This is one small glass. Its step scatters from glass to glass by 0.6 to 1.2 V, depending on the layer, so only the mean of many is a prediction. A state's shares are as the DFT code divides it among the atoms, and another division would give other shares.", "zero_of_the_shifts": "The blank only adds HfO₂ to HfO₂, which should shift nothing, yet its vacuum step lies 0.26 ± 0.05 V from that of the stack with no layer, for an unknown cause. So the zero of these shifts is unsure by about that much, and those from the blank were mostly more negative than the measured ones.", "threshold_shift_of_all_cells_V": {"mean": -1.229, "standard_error": 0.091, "cells": 128, "mean_from_the_stack_with_no_layer": -0.965}, "r2SCAN": {"vacuum_step_hafnia_less_silica_eV": 0.256, "slab_gap_eV": 3.003, "highest_filled_state_shares": {"O": 0.95, "Si": 0.0, "Hf": 0.05, "Ba": 0.0, "V": 0.0}, "lowest_empty_state_shares": {"O": 0.28, "Si": 0.0, "Hf": 0.03, "Ba": 0.02, "V": 0.67}, "threshold_shift_V": -1.651, "largest_force_left_eV_per_angstrom": 0.08, "dopants": {"Ba": {"effective_coordination_number": 5.28, "oxygen_bond_angstrom": 2.679, "share_of_its_oxygens_on_Si": 0.38, "share_of_its_oxygens_on_Hf": 0.54}, "V": {"effective_coordination_number": 3.96, "oxygen_bond_angstrom": 1.708, "share_of_its_oxygens_on_Si": 0.0, "share_of_its_oxygens_on_Hf": 0.5}}, "Si_O_Si_bridges": 45, "oxygens_on_one_Si": 6, "O_O_bonds": 0}, "structure_from_the_learned_potentials": {"cell_angstrom": [10.5, 10.5, 30.0], "elements": "O O Si O Si O O O O O Si Si O O O O O O O Si O O Si O O O O O Si O O O O Si O Si O Si O O Si O O O Si O O O Si O Si Si Si Si Si O O O O O O O O O Si Si Si Si O Si O Si O O O Hf O O O O O O O Hf Hf O O O O O Hf Hf O O O O O O Hf Hf O O Hf O Hf O O Hf Hf O Hf Hf O O Hf O Hf O O Hf O O O O O O Hf O Hf O O Hf O O O Hf O Hf Hf O O Hf Hf O O O O Ba O Ba O O O O Ba O Ba Ba Ba V V O O", "tags": "1110110010000111110001001100101010111010100110110100000000110000011111112122121211122221112122111121111112211221122212222121222211221112112221121111111111111111111", "positions_angstrom": [[2.212, 3.312, 11.974], [10.228, 4.7, 9.652], [2.074, 0.617, 9.625], [2.556, 7.418, 8.83], [1.181, 2.032, 11.98], [10.342, 2.791, 12.559], [2.048, 0.667, 8.003], [3.734, 3.728, 6.07], [1.621, 9.562, 9.988], [0.396, 8.59, 7.786], [4.088, 7.032, 8.48], [5.14, 9.681, 6.951], [4.251, 5.845, 7.392], [3.529, 1.013, 10.21], [6.112, 1.485, 10.23], [8.733, 6.076, 11.309], [0.171, 7.378, 10.079], [3.61, 5.492, 14.885], [7.866, 5.01, 7.681], [4.957, 4.532, 6.754], [5.914, 10.472, 8.152], [8.208, 0.017, 9.456], [1.022, 4.642, 8.643], [4.654, 8.32, 7.69], [8.445, 1.77, 11.261], [6.364, 8.865, 10.282], [7.579, 8.41, 7.981], [7.849, 2.363, 8.42], [8.76, 2.583, 12.638], [9.134, 9.117, 5.909], [8.352, 1.795, 14.007], [1.551, 3.405, 7.732], [7.198, 4.252, 10.064], [1.189, 8.236, 9.134], [7.161, 9.071, 12.848], [10.234, 5.951, 10.723], [4.811, 7.868, 12.088], [7.139, 3.821, 8.5], [2.247, 4.848, 9.718], [9.204, 5.132, 5.538], [2.222, 4.791, 11.361], [6.347, 9.361, 5.875], [3.873, 10.435, 6.278], [0.876, 5.602, 11.827], [5.957, 9.07, 11.85], [7.524, 7.031, 5.794], [7.894, 3.957, 12.616], [1.006, 1.601, 10.378], [2.306, 0.413, 6.42], [4.961, 10.354, 12.006], [7.704, 5.474, 6.132], [7.001, 9.549, 8.976], [0.225, 5.644, 5.925], [2.143, 3.384, 6.19], [7.676, 8.526, 6.356], [5.615, 3.677, 7.971], [6.231, 4.824, 5.726], [2.024, 1.841, 5.686], [4.878, 6.55, 9.798], [1.486, 0.725, 12.835], [0.423, 7.21, 5.469], [0.58, 5.734, 7.519], [1.295, 9.807, 5.754], [1.266, 4.502, 5.361], [0.193, 8.676, 6.194], [4.826, 6.406, 11.399], [7.516, 5.008, 11.438], [7.67, 1.5, 9.844], [6.153, 5.681, 11.977], [8.56, 2.306, 15.691], [8.958, 2.737, 18.776], [4.814, 1.306, 11.21], [9.135, 6.917, 22.805], [7.712, 7.27, 17.494], [7.386, 9.669, 24.578], [5.638, 8.38, 24.198], [4.561, 8.158, 15.235], [2.14, 4.397, 22.615], [2.549, 0.128, 18.849], [3.889, 1.987, 24.637], [0.525, 7.176, 17.043], [7.714, 3.706, 15.745], [7.281, 8.377, 20.847], [9.142, 3.138, 24.203], [0.387, 0.553, 23.104], [5.643, 4.388, 22.618], [0.391, 1.987, 24.632], [0.335, 5.584, 20.898], [7.37, 3.005, 20.702], [3.961, 0.378, 20.98], [9.136, 8.381, 24.197], [8.988, 9.564, 20.515], [3.883, 9.671, 24.573], [7.387, 7.229, 24.625], [3.846, 5.547, 20.925], [1.872, 5.141, 18.806], [5.734, 2.831, 18.772], [3.976, 8.341, 20.793], [7.387, 5.798, 23.098], [5.613, 9.553, 20.465], [7.325, 0.412, 20.942], [9.434, 7.8, 19.686], [3.994, 6.875, 19.368], [0.455, 2.988, 20.443], [2.314, 9.585, 20.487], [3.884, 7.231, 24.624], [3.887, 4.426, 24.57], [2.019, 4.144, 20.535], [9.142, 4.006, 20.345], [0.383, 9.672, 24.569], [3.886, 5.8, 23.098], [7.377, 1.596, 19.091], [5.729, 5.599, 19.098], [7.391, 1.985, 24.639], [3.888, 0.553, 23.11], [0.389, 4.428, 24.566], [5.643, 4.1, 20.418], [5.641, 9.639, 22.62], [2.138, 6.919, 22.8], [5.642, 3.135, 24.205], [2.14, 1.667, 22.816], [8.611, 10.417, 18.79], [5.637, 6.913, 22.808], [0.39, 10.336, 20.835], [2.135, 9.643, 22.615], [9.14, 4.392, 22.615], [2.14, 3.139, 24.201], [5.64, 1.664, 22.823], [3.975, 1.627, 18.896], [3.699, 6.631, 17.339], [9.138, 1.667, 22.819], [7.389, 0.55, 23.112], [7.502, 5.512, 20.95], [9.241, 8.957, 15.596], [2.988, 2.449, 17.44], [2.136, 8.383, 24.194], [1.953, 7.817, 19.481], [7.975, 5.485, 16.699], [0.386, 5.802, 23.093], [7.392, 4.425, 24.573], [9.131, 9.642, 22.618], [7.387, 6.927, 19.465], [0.421, 6.619, 19.055], [0.388, 7.232, 24.62], [5.628, 8.087, 18.964], [9.02, 5.353, 18.637], [5.619, 0.28, 18.778], [6.728, 9.415, 16.616], [4.778, 2.448, 12.277], [9.483, 9.757, 13.053], [7.745, 1.282, 16.63], [10.13, 2.519, 15.918], [9.248, 6.108, 15.325], [3.73, 3.041, 20.355], [5.466, 3.617, 14.305], [6.094, 5.823, 15.902], [1.695, 4.267, 16.328], [0.319, 1.126, 18.013], [2.884, 9.115, 13.49], [4.503, 6.573, 15.841], [10.193, 7.579, 15.579], [0.693, 7.878, 14.242], [3.522, 5.598, 11.885]]}, "structure_after_r2SCAN": {"cell_angstrom": [10.5, 10.5, 30.0], "elements": "O O Si O Si O O O O O Si Si O O O O O O O Si O O Si O O O O O Si O O O O Si O Si O Si O O Si O O O Si O O O Si O Si Si Si Si Si O O O O O O O O O Si Si Si Si O Si O Si O O O Hf O O O O O O O Hf Hf O O O O O Hf Hf O O O O O O Hf Hf O O Hf O Hf O O Hf Hf O Hf Hf O O Hf O Hf O O Hf O O O O O O Hf O Hf O O Hf O O O Hf O Hf Hf O O Hf Hf O O O O Ba O Ba O O O O Ba O Ba Ba Ba V V O O", "tags": "1110110010000111110001001100101010111010100110110100000000110000011111112122121211122221112122111121111112211221122212222121222211221112112221121111111111111111111", "positions_angstrom": [[2.257, 3.354, 11.951], [10.22, 4.7, 9.634], [2.102, 0.63, 9.625], [2.556, 7.418, 8.83], [1.203, 2.103, 11.922], [10.37, 2.878, 12.47], [2.048, 0.667, 8.003], [3.734, 3.728, 6.07], [1.609, 9.578, 9.982], [0.396, 8.59, 7.786], [4.088, 7.032, 8.48], [5.14, 9.681, 6.951], [4.251, 5.845, 7.392], [3.562, 1.006, 10.205], [6.147, 1.473, 10.262], [8.708, 6.135, 11.232], [0.176, 7.387, 10.078], [3.559, 5.362, 14.473], [7.866, 5.01, 7.681], [4.957, 4.532, 6.754], [5.914, 10.472, 8.152], [8.225, 0.011, 9.415], [1.022, 4.642, 8.643], [4.654, 8.32, 7.69], [8.574, 1.812, 11.104], [6.416, 8.903, 10.319], [7.579, 8.41, 7.981], [7.849, 2.363, 8.42], [8.79, 2.622, 12.492], [9.134, 9.117, 5.909], [8.327, 1.688, 13.727], [1.551, 3.405, 7.732], [7.164, 4.288, 10.04], [1.189, 8.236, 9.134], [7.114, 9.09, 12.913], [10.218, 5.954, 10.708], [4.775, 7.927, 12.03], [7.139, 3.821, 8.5], [2.245, 4.859, 9.694], [9.204, 5.132, 5.538], [2.228, 4.832, 11.338], [6.347, 9.361, 5.875], [3.873, 10.435, 6.278], [0.85, 5.581, 11.808], [5.94, 9.099, 11.877], [7.524, 7.031, 5.794], [7.951, 3.986, 12.506], [1.044, 1.657, 10.323], [2.306, 0.413, 6.42], [4.968, 10.396, 12.029], [7.704, 5.474, 6.132], [7.001, 9.549, 8.976], [0.225, 5.644, 5.925], [2.143, 3.384, 6.19], [7.676, 8.526, 6.356], [5.615, 3.677, 7.971], [6.231, 4.824, 5.726], [2.024, 1.841, 5.686], [4.919, 6.582, 9.77], [1.487, 0.792, 12.764], [0.423, 7.21, 5.469], [0.58, 5.734, 7.519], [1.295, 9.807, 5.754], [1.266, 4.502, 5.361], [0.193, 8.676, 6.194], [4.831, 6.454, 11.379], [7.496, 5.058, 11.409], [7.681, 1.493, 9.805], [6.167, 5.768, 11.945], [8.513, 2.265, 15.345], [8.87, 2.72, 18.257], [4.83, 1.345, 11.237], [9.027, 6.913, 22.216], [7.658, 7.326, 16.936], [7.277, 9.665, 23.989], [5.53, 8.376, 23.61], [4.53, 8.014, 14.926], [2.032, 4.393, 22.026], [2.497, 0.1, 18.23], [3.781, 1.983, 24.048], [0.461, 7.065, 16.445], [7.82, 3.726, 15.314], [7.184, 8.358, 20.284], [9.034, 3.134, 23.614], [0.279, 0.549, 22.515], [5.535, 4.384, 22.029], [0.283, 1.983, 24.043], [0.239, 5.573, 20.323], [7.227, 2.996, 20.14], [3.863, 0.367, 20.381], [9.028, 8.377, 23.608], [8.892, 9.525, 19.94], [3.775, 9.667, 23.984], [7.279, 7.225, 24.036], [3.707, 5.501, 20.32], [1.506, 4.891, 18.16], [5.657, 2.847, 18.162], [3.887, 8.336, 20.254], [7.279, 5.794, 22.51], [5.522, 9.555, 19.896], [7.224, 0.39, 20.354], [9.355, 7.773, 19.107], [3.943, 6.884, 18.847], [0.301, 2.928, 20.012], [2.237, 9.561, 19.901], [3.776, 7.227, 24.036], [3.779, 4.422, 23.981], [1.853, 4.084, 19.97], [9.004, 3.998, 19.817], [0.275, 9.668, 23.98], [3.778, 5.796, 22.51], [7.276, 1.587, 18.529], [5.643, 5.606, 18.571], [7.283, 1.981, 24.05], [3.78, 0.549, 22.522], [0.281, 4.424, 23.977], [5.503, 4.081, 19.834], [5.533, 9.635, 22.031], [2.03, 6.915, 22.212], [5.534, 3.131, 23.616], [2.032, 1.663, 22.227], [8.52, 10.396, 18.218], [5.529, 6.909, 22.219], [0.305, 10.291, 20.205], [2.027, 9.639, 22.026], [9.032, 4.388, 22.026], [2.032, 3.135, 23.612], [5.532, 1.66, 22.234], [3.938, 1.583, 18.208], [3.496, 6.414, 16.902], [9.03, 1.663, 22.23], [7.281, 0.546, 22.523], [7.419, 5.501, 20.374], [9.315, 9.073, 15.152], [3.296, 2.317, 16.51], [2.028, 8.379, 23.605], [1.876, 7.752, 18.909], [7.938, 5.543, 16.171], [0.278, 5.798, 22.504], [7.284, 4.421, 23.984], [9.023, 9.638, 22.029], [7.304, 6.929, 18.905], [0.332, 6.562, 18.482], [0.28, 7.228, 24.032], [5.538, 8.092, 18.388], [8.886, 5.345, 18.071], [5.537, 0.271, 18.181], [6.713, 9.392, 15.979], [4.782, 2.484, 12.3], [9.494, 9.765, 12.561], [7.494, 1.371, 16.221], [10.09, 2.358, 15.558], [9.052, 6.266, 14.68], [3.558, 3.021, 19.612], [5.252, 3.121, 14.742], [5.971, 5.619, 15.614], [1.557, 4.168, 15.705], [0.218, 1.079, 17.642], [2.831, 9.214, 13.433], [4.416, 6.41, 15.466], [10.122, 7.611, 15.034], [0.628, 7.896, 13.695], [3.492, 5.697, 11.793]]}, "run_times": ["melt and quench of 2 cells with the learned potential PET-MAD, 64 runs (163 atoms): 2,195 to 5,053 s each on 4 vCPUs (AMD EPYC, Intel Xeon).", "r²SCAN relaxation, 128 runs (163 atoms): 127 to 901 s each on 16 vCPUs (AMD EPYC, Intel Xeon).", "HSE06 single point, 4 runs (163 atoms): 440 to 866 s each on 16 vCPUs (AMD EPYC, Intel Xeon)."]}